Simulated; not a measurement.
{"material": "LiCu2Si", "structure_type": "space group Fm-3m", "space_group": "Fm-3m (225)", "method": "Plane-wave PAW DFT, on a perfect, fully ordered crystal. r²SCAN, PBEsol and RPBE each relaxed it at 0 K within its space group, and searched its primitive cell for a lower electronic or magnetic state. Each keeps its own lattice. The main method is r²SCAN, whose lattice and moments any further method takes, with no such search. Spin–orbit coupling is left out unless it's named. The linearised Boltzmann equation was solved with harmonic phonons and their couplings from density-functional perturbation theory. It leaves out thermal expansion, anharmonicity, defects, and scattering by other electrons or by spins. A mean resistivity is that of the mean conductivity. A mean free path is the Fermi surface's ρλ over the resistivity, unless it's weighted by the current.", "lab_check": "This method missed its lab check. At room temperature the main method differed from the measured phonon-limited resistivities of 10 compounds by a factor of 1.6 on average (7 too low). Studies of one compound can differ by 70%. It differed from 16 less certain values, most of which include defects' resistance, by a factor of 1.9 on average (15 too low).", "conventional_cell_by_method": {"r²SCAN": {"a_A": 5.6996}, "PBEsol": {"a_A": 5.6798}, "RPBE": {"a_A": 5.8246}}, "primitive_cell_in_r²SCAN": {"vectors_A": [[0.0, 2.8498, 2.8498], [2.8498, 0.0, 2.8498], [2.8498, 2.8498, 0.0]], "fractional_sites": [["Li", 0.0, 0.0, 0.0], ["Cu", 0.25, 0.25, 0.25], ["Cu", 0.75, 0.75, 0.75], ["Si", 0.5, 0.5, 0.5]]}, "by_method": {"r²SCAN": {"resistivity_uohm_cm": {"295 K": 5.31, "373 K": 6.95, "673 K": 13.0}, "at_295_K": {"mean_free_path_nm": 17.2, "current_weighted_mean_free_path_nm": 18.8}, "on_the_0_K_Fermi_surface": {"electron_phonon_coupling": 0.282, "transport_coupling": 0.302, "log_mean_phonon_meV": 19.4, "squared_plasma_energy_eV2": 60.2}}, "PBEsol": {"resistivity_uohm_cm": {"295 K": 5.13, "373 K": 6.7, "673 K": 12.6}, "at_295_K": {"mean_free_path_nm": 17.6, "current_weighted_mean_free_path_nm": 19.3}, "on_the_0_K_Fermi_surface": {"electron_phonon_coupling": 0.269, "transport_coupling": 0.287, "log_mean_phonon_meV": 19.4, "squared_plasma_energy_eV2": 59.2}}, "RPBE": {"resistivity_uohm_cm": {"295 K": 5.94, "373 K": 7.73, "673 K": 14.4}, "at_295_K": {"mean_free_path_nm": 15.8, "current_weighted_mean_free_path_nm": 17.1}, "on_the_0_K_Fermi_surface": {"electron_phonon_coupling": 0.293, "transport_coupling": 0.305, "log_mean_phonon_meV": 17.9, "squared_plasma_energy_eV2": 55.4}}}, "mean_resistivity_at_295_K": {"range_across_methods_as_percent_of_their_mean": 15.0, "over_copper's_in_the_same_functional": {"r²SCAN": 3.2, "PBEsol": 3.16, "RPBE": 3.19}}, "convergence_in_r²SCAN_at_295_K": {"meshes": {"electrons": [16, 16, 16], "phonons": [4, 4, 4], "scattering": [16, 16, 16]}, "compared_with": {"electrons": [24, 24, 24], "phonons": [6, 6, 6], "scattering": [24, 24, 24]}, "largest_change_of_the_resistivity_along_an_axis_percent": 0.1}, "run_times": ["r²SCAN relaxation of the crystal, with a search for lower electronic states, in the DFT code (4 atoms): 91 s on 16 vCPUs (Intel Xeon).", "PBEsol relaxation of the crystal, with a search for lower electronic states, in the DFT code (4 atoms): 26 s on 32 vCPUs (AMD EPYC).", "RPBE relaxation of the crystal, with a search for lower electronic states, in the DFT code (4 atoms): 31 s on 32 vCPUs (Intel Xeon).", "r²SCAN phonons and phonon-limited resistivity, in the DFT code, 3 runs (4 atoms): 167 to 1,111 s each on 32 vCPUs (AMD EPYC, Intel Xeon).", "PBEsol phonons and phonon-limited resistivity, in the DFT code, 2 runs (4 atoms): 98 to 129 s each on 32 vCPUs (AMD EPYC).", "RPBE phonons and phonon-limited resistivity, in the DFT code, 2 runs (4 atoms): 236 to 600 s each on 32 vCPUs (Intel Xeon)."]}